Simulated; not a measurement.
{"formula": "Y3InAl", "space_group": "Cmcm", "property": "electric field gradients and quadrupole couplings", "method": {"name": "r²SCAN", "program": "dft", "known_error": "In our tests on 74 crystals, none a known magnet or with a U, 83 quadrupole couplings lay typically 10% from the measured ones, but small ones can be far off, and in four salts with nearly degenerate d orbitals Fe's Mössbauer splittings were mostly 1.6 to 3 times too large."}, "notes": ["The gradients are for atoms at rest. Vzz is the tensor's principal value of largest size. A coupling is the size of eQVzz/h, for the isotope's tabulated quadrupole moment Q (Stone, IAEA, INDC(NDS)-0833, 2021). A site's number counts its element's sites in the structure's order.", "Spin–orbit coupling is left out, which can move the gradients at and beside In. In our tests it moved some heavy elements' by next to nothing, and Bi's in Bi₂Se₃ by over half.", "The gradients are those of the magnetic state, whose order, uneven filling of the orbitals or slight distortion can give a site a gradient or an asymmetry that the structure's symmetry forbids. Where it makes a site's atoms differ, the largest is given. An NQR line leaves out the hyperfine field of that order, which would split it."], "caution": "Some of these results are doubtful; see the notes after them.", "structure": {"cell": {"a": 4.926, "b": 22.077, "c": 4.926}, "sites": [["Y", "4c", 0, 0.0626, 0.25], ["Y", "4c", 0, 0.25, 0.25], ["Y", "4c", 0, 0.4373, 0.25], ["In", "4c", 0, 0.6556, 0.25], ["Al", "4c", 0, 0.8444, 0.25]], "relaxed_in": "r²SCAN", "starting_structure": "a calculated one from the Alexandria database"}, "values": {"sites": {"Y1": {"Vzz_1e21_V_per_m2": -2.51, "asymmetry": 0.17}, "Y2": {"Vzz_1e21_V_per_m2": -0.73, "asymmetry": 0.01}, "Y3": {"Vzz_1e21_V_per_m2": -2.66, "asymmetry": 0.16}, "In": {"Vzz_1e21_V_per_m2": -10.2, "asymmetry": 0.01, "isotope": "115In", "quadrupole_coupling_size_MHz": 190, "highest_NQR_line_MHz": 31.6}, "Al": {"Vzz_1e21_V_per_m2": -2.19, "asymmetry": 0.01, "Vzz_axis": "along b", "isotope": "27Al", "quadrupole_coupling_size_MHz": 7.75, "highest_NQR_line_MHz": 2.32}}}, "ground_state": {"method": "r²SCAN", "program": "dft", "energy_above_hull_meV_per_atom": 99, "magnetic_order": "ferromagnetic", "kind_of_order_is_decided_in_this_method": false}, "notes_on_the_results": {"notes": ["By Löwdin's projections, Al's p orbital along the axis of Vzz holds 0.92 electrons, and the two across it 0.71 each on average. These counts move charge from anions to cations, so they compare only between sites with like neighbours, and to about 0.03 electron. In our tests such counts followed large changes of a gradient, but not always those of about 10%.", "At Y1, Y2, Y3 and In, a coarser mesh of k-points may change the gradient by up to a quarter, or by 0.04 × 10²¹ V/m² where it is small.", "The remaining notes are on the crystal's structure and ground state.", "Started from a learned potential's guess instead, DFT relaxes the crystal into another form, with space group Cmcm and 26.80 Å³ per atom, which is 14 meV per atom lower, and which the energy above the hull doesn't count.", "The magnetic order is undecided, since the lowest states are too close to rank with confidence. DFT often gives a metal weak moments that the real one lacks, so this one's may not be real."]}, "run_times": {"this_property": ["r²SCAN single point with electric field gradients, 2 runs (10 atoms, spin-polarised): 51 s (720 k-points) and 86 s (1,600 k-points) on 16 vCPUs (AMD EPYC).", "r²SCAN single point (10 atoms, 360 k-points, spin-polarised): 34 s on 16 vCPUs (AMD EPYC).", "Together these used 46 vCPU-minutes."]}}